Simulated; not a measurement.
{"formula": "SrP2S6", "space_group": "C2/c", "property": "relaxed structure and formation energy", "method": {"name": "r²SCAN+rVV10", "program": "dft"}, "notes": ["A learned potential took the relaxation's first steps, and DFT finished it. No distortion of lower symmetry was looked for, except any that an order of spins or orbitals brings, so the crystal may be unstable against one.", "The hull is built from a list of measured and predicted phases of these elements, in the same method. Most of those were relaxed by a learned potential and then loosely by DFT, which in a few left the potential's cell as it was.", "A label such as S1 counts that element's sites, in the structure's order.", "Our list of phases has no other structure of this formula, so none was compared.", "The gap in r²SCAN+rVV10 is typically 20 to 30% too narrow, by our tests."], "caution": "Some of these results are doubtful; see the notes after them.", "values": {"formation_energy_eV_per_atom": -0.735, "energy_above_hull_meV_per_atom": 95, "cohesive_energy_eV_per_atom": 3.79, "band_gap_eV": 2.34, "gap_is_direct": false, "least_direct_gap_eV": 2.42, "density_g_per_cm3": 2.58, "volume_Å3_per_atom": 24.44, "magnetic_order": "none", "dimensions_of_bonding": 3, "is_polar": false, "nearest_neighbours_Å": {"P–S": 1.95, "Sr–S": 3.0}, "neighbours": {"Sr": "8 S at 3.00 to 3.47 Å", "P": "4 S at 1.95 to 2.14 Å", "S1": "1 P at 2.02 Å and 3 Sr (1 at 3.03, 1 at 3.16 and 1 at 3.47 Å)", "S2": "1 P at 1.95 Å and 1 Sr at 3.00 Å", "S3": "2 P at 2.11 and 2.14 Å (109° apart)"}, "lowest_mixture_of_other_formulas": [{"formula": "Sr2P2S6", "space_group": "P2_1/c", "share_of_atoms": 0.556, "formation_energy_eV_per_atom": -1.341, "structure_is_from": "the Materials Project"}, {"formula": "P2S7", "space_group": "P-1", "share_of_atoms": 0.25, "formation_energy_eV_per_atom": -0.174, "structure_is_from": "the Materials Project"}, {"formula": "P4S10", "space_group": "P-1", "share_of_atoms": 0.194, "formation_energy_eV_per_atom": -0.209, "structure_is_from": "the Materials Project"}], "energy_above_that_mixture_meV_per_atom": 95}, "structure": {"cell": {"a": 12.038, "b": 13.011, "c": 5.684, "beta": 98.77}, "sites": [["Sr", "4e", 0, 0.1294, 0.25], ["P", "8f", 0.2073, 0.4231, 0.2268], ["S", "8f", 0.1234, 0.0848, 0.7458], ["S", "8f", 0.1276, 0.3043, 0.0727], ["S", "8f", 0.1492, 0.4353, 0.5586]], "relaxed_in": "r²SCAN+rVV10", "before_relaxation": {"source": "a calculated one from the Alexandria database", "space_group": "C2/c", "cell": {"a": 12.345, "b": 13.177, "c": 5.778, "beta": 98.32}, "sites": [["Sr", "4e", 0, 0.1305, 0.25], ["P", "8f", 0.2133, 0.423, 0.2362], ["S", "8f", 0.1206, 0.0841, 0.7397], ["S", "8f", 0.1343, 0.3047, 0.0904], ["S", "8f", 0.1555, 0.4377, 0.5641]]}}, "notes_on_the_results": {"notes": ["In a separate calculation of its elastic constants at 0 K, a strain lowered the structure's energy, so it came out mechanically unstable. These values are for it undistorted.", "Through its 8 S, Sr shares faces with 2 Sr, edges with 2 Sr, and corners with 8 P. Through its 4 S, P shares corners with 4 Sr and 2 P (P–S–P 109°).", "The formation energy is relative to fcc Sr (ferromagnetic in r²SCAN+rVV10, unlike the real metal; the moments lower that metal by about 8 meV per Sr atom), black P (measured enthalpies usually start from red P or else from white P, which lies higher) and orthorhombic S₈.", "No moments survive from a start with parallel spins.", "The band gap is indirect, from Γ to a point near k = (0.29, 0, −0.43). The least direct gap lies at the zone-boundary point k = (0, 1, 0). Here k is in the reciprocal axes of the conventional cell."], "on_the_method": {"known_error": "On compounds with a large volume per atom in our tests, it missed measured formation enthalpies by 0.06 eV per atom and volumes by 1.7% on average. Its competing phases and elements may have used any of our builds. Put on one zero, their energies agreed within 0.13 meV per atom in nine of ten, but about one magnetic run in fifty ended in another state."}}, "run_times": {"relaxation_and_ground_state": ["The learned potential PET-MAD, first guess at the structure, which DFT may not use (18 atoms): 11 s on 4 vCPUs (AMD EPYC).", "r²SCAN+rVV10 single point, 2 runs (18 atoms): 8 s (24 k-points, spin-polarised) and 8 s (90 k-points) on 16 vCPUs (AMD EPYC).", "r²SCAN+rVV10 relaxation (18 atoms, 24 k-points, 8 steps): 16 s on 16 vCPUs (AMD EPYC).", "r²SCAN+rVV10 single point with band energies, 2 runs (18 atoms, 24 k-points): 8 s (bands at 27 k-points) and 10 s (bands at 45 k-points) on 16 vCPUs (AMD EPYC).", "Together these used 14 vCPU-minutes."]}}